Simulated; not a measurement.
{"formula": "Be4Te3Se", "space_group": "P-4m2", "property": "point defect", "of": {"defect": "Al on Be's site", "site": ["Be", "2g", 0, 0.5, 0.6103]}, "method": {"name": "r²SCAN supercell at one k-point, searched from several starting structures in PBEsol, corrected for its size, and set against HSE06's band edges", "program": "VASP 6.6.1, with our DFT code for the band edges and the permittivity, and pydefect 0.10.1 for the correction"}, "notes": ["The remaining notes are on the crystal's structure and ground state.", "The gap in r²SCAN is typically 20 to 30% too narrow, by our tests.", "With spin–orbit coupling a gap in r²SCAN is usually too narrow, so it needn't be nearer the real one than the gap without."], "caution": "Some of these results are doubtful; see the notes after them.", "structure": {"cell": {"a": 3.92, "c": 11.049}, "sites": [["Be", "2g", 0, 0.5, 0.13], ["Be", "2g", 0, 0.5, 0.6103], ["Te", "1a", 0, 0, 0], ["Te", "2f", 0.5, 0.5, 0.2595], ["Se", "1d", 0, 0, 0.5]], "relaxed_in": "r²SCAN", "starting_structure": "a calculated one, made by putting other elements into a structure from the Materials Project or the Crystallography Open Database and relaxing it with the learned potential PET-OMat"}, "values": {"host_band_gap_eV": 2.63, "stable_charges": [1, 0], "further_charges_may_be_stable": true, "transition_levels": [{"charges": "+1/0", "above_valence_band_eV": null, "below_conduction_band_eV": null}], "formation_energy_with_fermi_level_at_valence_band_top_eV": {"+1": -0.77, "0": null, "-1": 4.12}, "formation_energy_with_fermi_level_in_mid_gap_eV": 0.54, "growth_for_these_energies": {"favours_the_defect": "most", "chemical_potentials_from_elements_at_0_K_eV": {"Al": -0.01, "Be": 0.0}, "in_equilibrium_with": ["the phases into which the crystal would decompose, in its place", "solid BeTe from the Materials Project", "solid AlTe (structure by analogy)"]}, "unpaired_electrons": {"+1": 0, "0": 1}}, "ground_state": {"method": "r²SCAN", "program": "our DFT code", "energy_above_hull_meV_per_atom": 28, "magnetic_order": "none"}, "notes_on_the_results": {"notes": ["Charges from +1 to −1 were calculated, in a supercell of 64 atoms whose images lie 11.1 Å apart. There, at one mean-value k-point, away from Γ, VASP relaxed 13 defect structures with PBEsol, and then, with r²SCAN, the best at each charge that the defect held. A relaxation stops, often at its first step in the second functional, once it is predicted to gain under 4 meV more in the first or 8 meV in the second, and that gain is counted. One that runs out of steps may have up to 50 meV left. The size correction (after Kumagai and Oba) uses a static permittivity of 8.1 to 8.2 by axis. Of two sites it is on the one that is lowest at a charge of +1, by 0.10 eV in PBEsol. Its other charges were started only there, and on another site its levels may differ.", "Aligned by the mean electrostatic potential, HSE06's valence-band top lies 0.30 eV below r²SCAN's, and its conduction-band bottom 0.03 eV above r²SCAN's, whose gap is 2.30 eV with the supercell's settings. These values leave out spin–orbit coupling, which narrows the ground state's gap by 0.28 eV. Unless it is said below, a deep level stays put while those edges move, so its depth changes by that edge's shift.", "It isn't known whether the defect can turn negative.", "At a charge of +1, it has 2 Se at 2.42 Å and 2 Te at 2.55 Å, where Be had 2 Se at 2.31 Å and 2 Te at 2.43 Å. At a charge of 0 the defect has the localised electron. 28% of its orbital is on one Al, with 31% in all on two Se nearby. The Al's 2 bonds to Se, of 2.42 Å, lengthen by 0.09 Å, and its 2 bonds to Te, of 2.55 Å, lengthen by 0.11 Å. The Al moves 0.25 Å relative to those neighbours.", "At a charge of −1 it or the atoms near it can rearrange, but the best such structure that was found misses being stable by 0.14 eV where it comes nearest: it has 2 Se at 2.54 Å, 2 Te at 2.64 to 3.19 Å and 2 Be at 2.78 to 2.86 Å, where Be had 2 Se at 2.31 Å and 2 Te at 2.43 Å, and lies 0.9 Å off the site.", "These energies put the crystal 28 meV per atom above its competing phases of other formulas, which is within the functional's error, so it is taken as level with them, which narrows the chemical potentials' range or fixes them.", "The following capture's numbers are only for information, and aren't settled, since the energy of one of its two charges isn't. At a charge of 0 the defect can capture a hole from the valence-band top, which frees 2.13 eV. The atoms then move, by 3.8 amu^½ Å in mass-weighted distance, and give 0.51 eV to phonons, so the emission peaks at 1.61 eV. Of that relaxation, 0.05 eV is the correction for the cell's size, mostly for the ions' polarisation beyond it. The motion and its forces are only those within the cell. By the forces that set off that motion, the phonons' mean energy is 31 meV, and so the Huang–Rhys factor is 17. That makes the band 0.30 eV wide at half its height in the cold, and 0.41 eV at 300 K. The two states' parabolas cross 1.3 eV up, which is the classical barrier to capture without light. Any error in HSE06's gap passes into these energies.", "At a charge of 0 the electron is loosely trapped. In our tests such ones came out up to 1.1 eV deeper than in HSE06, so that charge's energy and levels aren't settled.", "These numbers aren't settled, and are only for information. With the Fermi level at the valence-band top, the formation energy came out at 1.36 eV at a charge of 0. A localised carrier's energy is from an orbital of the distorted cell without it, and moves with its band edge from r²SCAN to HSE06. Counted from the valence-band top, the runs put the level (+1/0) at 2.13 eV.", "With the Fermi level less than 0.77 eV above the valence-band top its energy is below zero, so it would form until it had pushed the Fermi level back.", "Only the nearest neighbours are listed, so longer bonds may be left out. HSE06 often makes so wide a gap too narrow, by a few tenths of an eV or, in the widest, by over 2 eV, so levels may lie further from one edge or both than is given, and one just inside the true gap may be missed. The edges' error also passes into the formation energies of charged states, and of those with a shallow or localised carrier."], "on_the_method": {"known_error": "Twenty donors' levels were 0.15 eV from measured ones on average, but the seven deeper than 0.1 eV were 0.4 off and the worst 1.4; formation energies were 0.5 eV off for Schottky and Frenkel pairs, nearly all in halides, and a like calculation of neutral oxygen vacancies was 0.8 eV off."}}, "run_times": {"this_property": ["Our DFT code, r²SCAN single point (8 atoms, 50 k-points): 6 s on 4 vCPUs (AMD EPYC).", "Our DFT code, HSE06 single point with band energies (8 atoms, 50 k-points, bands at 3 k-points): 40 s on 16 vCPUs (AMD EPYC).", "Our DFT code, r²SCAN single point with band energies (8 atoms, 128 k-points, bands at 4 k-points): 10 s on 4 vCPUs (AMD EPYC).", "Our DFT code, r²SCAN DFPT Γ-point phonons, permittivity and Born charges with their ground state (8 atoms, 100 k-points, further k-points of its own for the field's response): 30 s on 16 vCPUs (AMD EPYC).", "pydefect, finite-size charge corrections, 18 runs: 2 to 5 s each on 4 vCPUs (AMD EPYC), summing to 53 s.", "Its runs, timed or not, include those on the perfect crystal, and any on an element, but not those behind its hull of competing phases."]}}